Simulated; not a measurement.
{"formula": "Li2C2O4", "space_group": "P2_1/c", "property": "Bader charges", "method": {"name": "r²SCAN, with Bader's analysis of the density", "program": "our DFT code", "known_error": "In our tests on over 100 crystals, our DFT code's and VASP's mean charges of an element differed by 0.01 e in the median, and by about 0.3 e at most, in perchlorates, where our DFT code's match a calculation with all the electrons."}, "notes": ["A Bader charge is not an oxidation state: in a salt it's usually smaller, and in an alloy it also counts how the atoms share the space.", "Our own script averages the atoms' charges, and gives any maximum of the density on a bond between two like atoms of a non-metal or metalloid to those atoms.", "The remaining notes are on the crystal's structure and ground state.", "The gap in r²SCAN is typically 20 to 30% too narrow, by our tests."], "structure": {"cell": {"a": 3.327, "b": 5.145, "c": 9.304, "beta": 104.84}, "sites": [["Li", "4e", 0.1396, 0.0226, 0.2097], ["C", "4e", 0.4037, 0.1343, 0.5096], ["O", "4e", 0.1514, 0.2252, 0.3976], ["O", "4e", 0.5126, 0.2354, 0.6368]], "relaxed_in": "r²SCAN", "starting_structure": "a calculated one from the Materials Project"}, "values": {"mean_charges_e": {"Li": 0.91, "C": 1.76, "O": -1.34}, "mean_basin_volumes_Å3": {"Li": 3.2, "C": 4.3, "O": 15.5}}, "ground_state": {"method": "r²SCAN", "program": "our DFT code", "energy_above_hull_meV_per_atom": 59, "magnetic_order": "none"}, "run_times": {"this_property": ["Our DFT code, r²SCAN single point with Bader charges (16 atoms, 240 k-points): 15 s on 4 vCPUs (AMD EPYC)."]}}